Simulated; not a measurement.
{"material": "amorphous Sb₃₄As₂₀Se₄₆", "nominal_atomic_percent": {"As": 20.0, "Sb": 34.0, "Se": 46.0}, "how_its_cells_were_made": "A learned potential (a NEP) cooled 6 melts of about 100 atoms (starting temperature 1200 K) at 0.7 K/ps, under 0.3 GPa, and another, PET-MAD, annealed them. VASP, in r²SCAN+rVV10 without spin, then relaxed each glass's atoms and volume at 0 K. The melts were cooled under a load, which was chosen to bring six trial glasses near their measured densities. So fast a quench leaves more disorder than a real glass has, and the composition may really crystallise or unmix.", "cells": 6, "density": {"method": "The volume that VASP's r²SCAN+rVV10 gave after the learned potential's quench.", "known_error": "It was about 4% under the measured density in 32 chalcogenide glasses and films.", "g_per_cm3": 5.19}, "thermal_conductivity": {"method": "Calculated by the harmonic theory of Allen and Feldman, in r²SCAN+rVV10 without spin, by our plane-wave PAW DFT code. That relaxed each cell's atoms again at its volume, to 0.003 eV/Å, and found its force constants by perturbation theory, at 300 eV and Γ. They were interpolated to 4×4×4 wavevectors, with the long-ranged forces of the Born charges. Those forces are left out in cell 3, where the filled and empty levels at that k-point, which may be a defect's, lie within 0.5 eV, and the levels there are smeared by 0.05 eV. A mode's diffusivity sums its couplings to the others by the heat flux, and we gave that sum's delta function a Gaussian's standard deviation of 0.35 meV, which is four spacings of the lower half of the modes. The modes have Bose–Einstein statistics, and the structure is frozen at every temperature. Anharmonicity, the long free paths of sound waves, any electrons' heat and a film's interfaces are left out.", "known_error": "It usually reads low, and it failed its check on changes. For about 35 chalcogenide glasses and films at room temperature, it gave a median of about 0.75 of the measured value, and 0.6 to 1.15 for eight in ten. Most bulk selenides read about 0.7, as did Ge₂Sb₂Te₅, the best-measured film, while one laboratory's films and two Te-rich glasses mostly read high. It followed the changes among bulk Ge–Ga–Se glasses, but among like tellurides it did worse than assuming none. Other temperatures are unchecked, and many such glasses soften or crystallise below 600 K.", "numerical_tests": "In tests on about ten chalcogenide cells, another k-point moved the value at 300 K by up to 4%, and the recommended 500 eV by about 1% at most. Leaving out the Born charges' forces lowered it by 2 to 6%. VASP's force constants, with our own sum, gave 7% more in one cell. Twice the atoms moved GeSe₂'s by −1 ± 3%.", "at_300_k_w_per_m_k": 0.159, "its_standard_error_over_the_cells": 0.003, "by_cell_at_300_k_w_per_m_k": {"1": 0.166, "2": 0.162, "3": 0.152, "4": 0.164, "5": 0.149, "6": 0.16}, "thermal_diffusivity_at_300_k_mm2_per_s": 0.118, "by_temperature_w_per_m_k": {"100 K": 0.144, "150 K": 0.152, "200 K": 0.156, "250 K": 0.158, "300 K": 0.159, "400 K": 0.16, "500 K": 0.16, "600 K": 0.161}}, "minimum_thermal_conductivity": {"method": "Cahill and Pohl's formula, for comparison, with the speeds of sound from Voigt's averages of VASP's r²SCAN+rVV10 elastic constants. For those a learned potential proposed how the ions follow a strain.", "known_error": "It reads high. For about 35 chalcogenides, the value at 300 K was a median 1.3 times the measured one, and 1.1 to 2.1 for eight in ten. Such cells' Young's moduli average about 14% under the measured ones, so the speeds are probably a little low.", "longitudinal_and_transverse_speeds_km_per_s": [2.35, 1.28], "at_300_k_w_per_m_k": 0.28, "at_high_temperature_w_per_m_k": 0.29}, "thermodynamics": {"method": "Our harmonic sums over the same r²SCAN+rVV10 modes of our DFT code, at constant volume.", "known_error": "They weren't checked against measurements. They leave out anharmonicity, expansion, the glass transition and the configurational entropy.", "heat_capacity_j_per_g_k": {"100 K": 0.202, "150 K": 0.234, "200 K": 0.248, "250 K": 0.255, "300 K": 0.259, "400 K": 0.263, "500 K": 0.265, "600 K": 0.266}, "vibrational_entropy_at_300_k_j_per_k_and_mole_of_atoms": 43.9, "zero_point_energy_mev_per_atom": 22.9}, "vibrations": {"method": "Our sums over the same harmonic r²SCAN+rVV10 modes and Allen–Feldman diffusivities of our DFT code, with the cells pooled. A participation ratio is 1 where all atoms share a mode's energy equally.", "known_error": "They weren't checked against measurements. In four cells of various glasses, VASP's wavenumbers agreed within about 5 cm⁻¹ (root mean square). So small a cell describes the lowest band poorly, and overstates a localised mode's participation ratio.", "columns": ["per cent of the modes", "their mean diffusivity in mm²/s", "per cent of the conductivity at 300 K", "their mean participation ratio at Γ", "per cent of the infrared intensity at Γ, by the Born charges of cells 1, 2, 4, 5 and 6"], "by_wavenumber_per_cm": {"0 to 20": [2.5, 0.478, 10.4, 0.37, 0.4], "20 to 40": [9.2, 0.285, 23.1, 0.48, 3.0], "40 to 60": [12.2, 0.201, 21.5, 0.48, 4.2], "60 to 80": [12.4, 0.146, 15.8, 0.45, 6.9], "80 to 100": [11.0, 0.108, 10.2, 0.4, 7.4], "100 to 120": [7.7, 0.075, 5.0, 0.3, 8.9], "120 to 140": [3.9, 0.041, 1.4, 0.14, 8.5], "140 to 160": [4.5, 0.043, 1.6, 0.12, 12.1], "160 to 180": [6.2, 0.048, 2.5, 0.16, 18.1], "180 to 200": [9.7, 0.053, 4.2, 0.22, 14.5], "200 to 220": [10.2, 0.039, 3.3, 0.21, 9.2], "220 to 240": [5.8, 0.018, 0.8, 0.11, 4.2], "240 to 260": [3.6, 0.005, 0.1, 0.05, 1.8], "260 to 280": [0.9, 0.002, 0.0, 0.03, 0.7], "280 to 300": [0.1, 0.0, 0.0, 0.02, 0.1]}}, "dielectric_response": {"method": "Perturbation theory in r²SCAN+rVV10 by our DFT code, on one shifted k-point, with the ions' part from the harmonic modes at Γ. One soft mode can dominate that part in a cell, so these are medians over cells 1, 2, 4, 5 and 6.", "known_error": "These weren't checked against measurements, and defect levels in a quenched cell's gap can inflate them. In 99 chalcogenide cells the electronic constant was a median 6% above that of a method in VASP, and the static one 9%. In cells 1, 2, 4, 5 and 6, the program warned that the k-points may be too few for this response.", "electronic_dielectric_constant": 12.1, "static_dielectric_constant": 27.3, "mean_born_charges_e": {"As": 0.2, "Sb": 2.74, "Se": -2.11}}, "run_times": ["r²SCAN+rVV10 relaxation, perturbation theory with a field and Allen–Feldman sums in our DFT code, 5 runs (100 atoms): 1,064 to 1,203 s each on 16 vCPUs (AMD EPYC).", "r²SCAN+rVV10 relaxation, perturbation theory and Allen–Feldman sums in our DFT code (100 atoms): 950 s on 16 vCPUs (AMD EPYC)."]}